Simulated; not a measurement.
{"material": "AuZn on GaN(0001)", "family": "contacts to nitride semiconductors", "design": {"semiconductor": "GaN", "face": "(0001)", "contact": "AuZn"}, "name": "AuZn on GaN(0001)", "semiconductor": "GaN", "semiconductor_face": "(0001)", "contact": "AuZn", "contact_structure": "relaxed from COD 1510322", "contact_space_group": "Pm-3m", "spin": "none, so any magnetic order is left out", "terminating_element": null, "segregated_element": null, "method": "Periodic cells of alternating semiconductor and contact, each with two interfaces and its own orientation of the contact, which takes the strain. The learned potential PET-MAD chose each cell's endings and arrangement. Our DFT code then relaxed all but the semiconductor's middle in r²SCAN (PAW, 480 eV). A barrier joins r²SCAN's Fermi level to the bulk's HSE06 band edges through the electrostatic potential in that middle, with spin–orbit coupling in the valence edge. It is the named face's, and the interface energy is the mean of that face's and the opposite one's. The interface energy is against the bulk semiconductor and the strained contact, whose strain energy is the learned potential's, at the chemical potentials given, which are in the middle of any range that is left free, and against the pure element for any added atoms. That with no reservoir has each cell at the potentials that favour it least, of those that the two crystals allow. A relaxation has settled once its forces are under 0.12 eV/Å and the next step promises under 0.03 eV, or once they are under 0.35 eV/Å and two steps have gained under 0.03 eV.", "check_against_measurements": {"summary": "This method failed its comparison with measurements on such contacts. Against published electron barriers of 13 contacts on GaN and AlN, it was 1.16 eV off (root mean square), though studies of n-type and p-type layers differ by more than that among themselves. Within one study, the difference between two contacts was 1.00 eV off, which is worse than the 0.42 eV of predicting none. AlGaN₂, BN, most compounds and interface energies are unchecked. That comparison came before the search was made to favour stoichiometric faces, and a rerun of most of its cases was still worse than predicting none. The calculated gaps of GaN and AlN are 3.15 and 5.61 eV, against a measured 3.43 (Liu et al., MRS Proceedings) and 6.02 (Physical Review B 82, 075208, 2010). So these values are this method's, and aren't known to be a real contact's.", "properties": {}}, "notes": ["with one cell, the barrier is that of the arrangement found, and another search could give a different one", "on this polar face the barrier is rough, as the potential's slope in the semiconductor's middle is followed in a straight line to the face", "every interface is clean and at 0 K; the search lets the outer 3 to 4 Å of each crystal mix, which for a reactive metal can take up most or all of the contact, as that may be only 11 Å thick", "the search is short and can miss the lowest arrangement, and the barriers have no image lowering or band bending", "the k-mesh is shifted to leave out the zone's centre, so states at a band's very edge aren't sampled; a negative barrier means that the Fermi level lies in the band, and its size is rough", "VASP supplied the band edges' small steps from the k-mesh to the true extrema, and the spin–orbit shift", "in choosing the cells, any more or less N than a stoichiometric face has was priced at whichever end of the semiconductor's range of chemical potentials favours it least", "the search could add or remove outer atoms, so the element that meets the contact needn't be the one that usually ends this face"], "electron_barrier_eV": 0.86, "hole_barrier_eV": 2.3, "hse06_band_gap_eV": 3.15, "interface_energy_J_per_m2": 1.15, "interface_energy_with_no_reservoir_J_per_m2": 1.27, "values_are": "means over the cells", "cells_without_a_result": 0, "barrier_standard_error_eV": 0.27, "barrier_standard_error_is": "from the 0.27 eV by which such a contact's cells usually scatter", "chemical_potentials_against_the_elements_eV": {"Ga": -0.65, "N": -0.65, "Au": -0.22, "Zn": -0.22}, "cells": [{"contact_face": "(111)", "contact_strains_percent": [-5.3, -5.3], "area_angstrom2": 61.6, "formula": "Au24Ga63N63Zn28", "electron_barrier_eV": 0.86, "hole_barrier_eV": 2.3, "interface_energy_J_per_m2": 1.15, "rough_electron_barrier_at_the_opposite_face_eV": 1.75, "k_mesh": [4, 4, 1], "largest_force_eV_per_angstrom": 0.074, "relaxation_settled": true, "thickest_mixed_layer_angstrom": 0.0, "contact_atoms": 52, "contact_atoms_over_3.6_angstrom_from_the_semiconductors": 36, "structure_from_the_learned_potential": {"lattice_angstrom": [[-1.594, 8.284, 0.0], [-6.377, -5.523, 0.0], [-0.512, 4.718, 37.725]], "species": ["Au", "Au", "Au", "Zn", "Zn", "Au", "Zn", "Au", "Au", "Au", "Au", "Zn", "Zn", "Zn", "Zn", "Zn", "N", "N", "N", "N", "N", "N", "N", "Ga", "Ga", "Ga", "Ga", "Ga", "Ga", "Ga", "N", "N", "N", "N", "N", "N", "N", "Ga", "Ga", "Ga", "Ga", "Ga", "Ga", "Ga", "N", "N", "N", "N", "N", "N", "N", "Ga", "Ga", "Ga", "Ga", "Ga", "Ga", "Ga", "N", "N", "N", "N", "N", "N", "N", "Ga", "Ga", "Ga", "Ga", "Ga", "Ga", "Ga", "N", "N", "N", "N", "N", "N", "N", "Ga", "Ga", "Ga", "Ga", "Ga", "Ga", "Ga", "N", "N", "N", "N", "N", "N", "N", "Ga", "Ga", "Ga", "Ga", "Ga", "Ga", "Ga", "N", "N", "N", "N", "N", "N", "N", "Ga", "Ga", "Ga", "Ga", "Ga", "Ga", "Ga", "N", "N", "N", "N", "N", "N", "N", "Ga", "Ga", "Ga", "Ga", "Ga", "Ga", "Ga", "N", "N", "N", "N", "N", "N", "Ga", "N", "Ga", "Ga", "Ga", "Ga", "Ga", "Ga", "Au", "Au", "Au", "Au", "Zn", "Zn", "Zn", "Zn", "Zn", "Zn", "Zn", "Au", "Zn", "Au", "Au", "Au", "Zn", "Zn", "Zn", "Zn", "Au", "Au", "Au", "Au", "Zn", "Zn", "Zn", "Zn", "Au", "Au", "Au", "Au", "Zn", "Zn", "Zn", "Zn"], "cartesian_positions_angstrom": [[-6.565, 0.746, -16.26], [-3.654, 3.551, -15.822], [-6.017, -3.163, -15.494], [-1.943, 1.406, -14.753], [-4.962, -0.942, -14.98], [-2.829, -2.308, -14.407], [-6.324, 3.032, -14.854], [-4.443, 1.376, -14.187], [-1.371, 4.49, -14.334], [-0.194, -0.027, -12.861], [-5.08, -2.924, -12.876], [-3.02, -0.171, -12.676], [-1.468, 2.677, -12.575], [-6.196, 0.11, -12.631], [-2.792, 5.627, -12.528], [-5.257, 3.049, -12.507], [-1.595, 2.75, -10.657], [-3.174, -0.021, -10.718], [-1.6, 8.282, -10.636], [-6.36, 0.017, -10.687], [-4.794, -2.769, -10.703], [-3.152, 5.524, -10.639], [-4.802, 2.791, -10.654], [-3.205, 1.83, -10.098], [-1.563, 4.593, -10.038], [-6.371, -3.691, -10.035], [-6.387, 1.843, -10.024], [-4.771, -0.926, -10.086], [-1.591, -0.914, -10.023], [-4.772, 4.632, -10.054], [-1.584, 4.6, -8.09], [-3.193, 1.839, -8.124], [-6.371, -3.68, -8.08], [-4.778, -0.923, -8.117], [-6.377, 1.838, -8.079], [-1.597, -0.919, -8.076], [-4.779, 4.611, -8.097], [-1.599, 2.756, -7.467], [-4.777, 2.765, -7.47], [-6.366, -0.005, -7.458], [-3.193, 0.005, -7.465], [-6.376, -5.521, -7.45], [-3.182, 5.522, -7.456], [-4.778, -2.756, -7.459], [-4.781, -2.759, -5.505], [-6.374, -0.004, -5.505], [-3.188, 0.003, -5.509], [-4.782, 2.763, -5.512], [0.002, 0.001, -5.499], [-1.598, 2.758, -5.51], [-3.184, 5.522, -5.502], [-6.376, -3.679, -4.871], [-1.592, 4.599, -4.87], [-4.779, -0.92, -4.867], [-6.374, 1.84, -4.871], [-1.593, -0.919, -4.87], [-3.19, 1.843, -4.869], [-4.78, 4.603, -4.87], [-6.377, -3.682, -2.917], [-1.594, 4.602, -2.917], [-4.783, -0.92, -2.917], [-6.377, 1.841, -2.917], [-1.594, -0.92, -2.917], [-3.188, 1.841, -2.917], [-4.783, 4.602, -2.917], [-4.783, -2.761, -2.277], [-6.377, 0.0, -2.277], [-3.188, 0.0, -2.277], [-4.783, 2.761, -2.277], [0.0, 0.0, -2.277], [-1.594, 2.761, -2.277], [-3.188, 5.522, -2.277], [-4.783, -2.761, -0.32], [-6.377, 0.0, -0.32], [-3.188, 0.0, -0.32], [-4.783, 2.761, -0.32], [0.0, 0.0, -0.32], [-1.594, 2.761, -0.32], [-3.188, 5.522, -0.32], [-6.377, -3.682, 0.32], [-1.594, 4.602, 0.32], [-4.783, -0.92, 0.32], [-6.377, 1.841, 0.32], [-1.594, -0.92, 0.32], [-3.188, 1.841, 0.32], [-4.783, 4.602, 0.32], [-6.377, -3.682, 2.277], [-1.594, 4.602, 2.277], [-4.783, -0.92, 2.277], [-6.377, 1.841, 2.277], [-1.594, -0.92, 2.277], [-3.188, 1.841, 2.277], [-4.783, 4.602, 2.277], [-4.783, -2.761, 2.917], [-6.377, 0.0, 2.917], [-3.188, 0.0, 2.917], [-4.783, 2.761, 2.917], [0.0, 0.0, 2.917], [-1.594, 2.761, 2.917], [-3.188, 5.522, 2.917], [-4.784, -2.761, 4.876], [-6.377, -0.001, 4.88], [-3.193, 0.0, 4.876], [-4.778, 2.762, 4.876], [-0.0, 0.001, 4.88], [-1.596, 2.756, 4.878], [-3.193, 5.521, 4.879], [-6.374, -3.678, 5.509], [-1.597, 4.599, 5.495], [-4.781, -0.924, 5.509], [-6.373, 1.843, 5.496], [-1.597, -0.918, 5.495], [-3.189, 1.838, 5.509], [-4.79, 4.601, 5.508], [-1.599, -0.919, 7.453], [-6.375, 1.84, 7.454], [-1.598, 4.6, 7.454], [-4.799, 4.598, 7.475], [-4.775, -0.93, 7.481], [-6.383, -3.671, 7.48], [-3.187, 1.837, 7.482], [-4.786, 2.756, 8.092], [-1.6, 2.772, 8.097], [-0.002, 0.001, 8.062], [-3.182, -0.005, 8.102], [-6.376, -0.002, 8.061], [-3.2, 5.522, 8.058], [-4.788, -2.764, 8.126], [0.002, 0.008, 10.009], [-6.371, -0.01, 10.016], [-3.224, 5.52, 10.004], [-4.794, 2.736, 10.061], [-3.163, -0.013, 10.084], [-1.603, 2.798, 10.091], [-3.186, 1.839, 10.71], [-4.791, -2.767, 10.127], [-6.405, 1.815, 10.689], [-1.616, 4.661, 10.648], [-1.547, -0.94, 10.703], [-6.404, -3.698, 10.726], [-4.779, 4.577, 10.744], [-4.784, -0.907, 10.738], [-1.726, 6.215, 12.857], [-0.696, 1.132, 13.139], [-5.107, -0.202, 13.163], [-4.211, 4.445, 13.216], [-6.14, 2.55, 13.182], [-5.017, -2.822, 13.427], [-2.556, -1.021, 13.246], [-1.285, 3.681, 13.61], [-3.292, 1.839, 13.34], [-6.94, 0.136, 15.23], [-3.306, -2.301, 15.436], [-4.948, 1.865, 15.416], [-7.597, 2.914, 15.405], [-5.9, -2.665, 15.955], [-2.994, 4.129, 15.729], [-2.381, 0.26, 15.534], [-4.719, -0.375, 16.831], [-1.829, 2.299, 17.18], [-5.602, 3.822, 16.995], [-2.645, 6.603, 16.841], [-6.502, -5.044, 18.009], [-3.277, -2.16, 18.173], [-7.256, -0.669, 17.709], [-4.172, 1.79, 18.206], [-5.859, -2.61, 18.786], [-2.429, 0.042, 19.182], [-6.635, 1.391, 19.123], [-3.188, 4.19, 18.802], [-1.67, 5.288, 20.597], [-5.665, 3.778, 19.772], [-1.721, 2.406, 20.254], [-4.958, -0.46, 20.063], [-6.563, -5.32, 20.714], [-2.675, -2.46, 20.848], [-7.592, -1.891, 22.637], [-4.216, 1.922, 20.902]]}, "structure_relaxed_in_r2scan": {"lattice_angstrom": [[-1.594, 8.284, 0.0], [-6.377, -5.523, 0.0], [-0.478, 4.721, 37.689]], "species": ["Au", "Au", "Au", "Zn", "Zn", "Au", "Zn", "Au", "Au", "Au", "Au", "Zn", "Zn", "Zn", "Zn", "Zn", "N", "N", "N", "N", "N", "N", "N", "Ga", "Ga", "Ga", "Ga", "Ga", "Ga", "Ga", "N", "N", "N", "N", "N", "N", "N", "Ga", "Ga", "Ga", "Ga", "Ga", "Ga", "Ga", "N", "N", "N", "N", "N", "N", "N", "Ga", "Ga", "Ga", "Ga", "Ga", "Ga", "Ga", "N", "N", "N", "N", "N", "N", "N", "Ga", "Ga", "Ga", "Ga", "Ga", "Ga", "Ga", "N", "N", "N", "N", "N", "N", "N", "Ga", "Ga", "Ga", "Ga", "Ga", "Ga", "Ga", "N", "N", "N", "N", "N", "N", "N", "Ga", "Ga", "Ga", "Ga", "Ga", "Ga", "Ga", "N", "N", "N", "N", "N", "N", "N", "Ga", "Ga", "Ga", "Ga", "Ga", "Ga", "Ga", "N", "N", "N", "N", "N", "N", "N", "Ga", "Ga", "Ga", "Ga", "Ga", "Ga", "Ga", "N", "N", "N", "N", "N", "N", "Ga", "N", "Ga", "Ga", "Ga", "Ga", "Ga", "Ga", "Au", "Au", "Au", "Au", "Zn", "Zn", "Zn", "Zn", "Zn", "Zn", "Zn", "Au", "Zn", "Au", "Au", "Au", "Zn", "Zn", "Zn", "Zn", "Au", "Au", "Au", "Au", "Zn", "Zn", "Zn", "Zn", "Au", "Au", "Au", "Au", "Zn", "Zn", "Zn", "Zn"], "cartesian_positions_angstrom": [[-6.513, 0.766, -16.23], [-3.665, 3.5, -15.836], [-6.051, -3.125, -15.58], [-1.909, 1.36, -14.736], [-4.962, -0.966, -14.878], [-2.818, -2.357, -14.391], [-6.304, 3.105, -14.826], [-4.445, 1.382, -14.164], [-1.387, 4.445, -14.316], [-0.228, 0.017, -12.831], [-5.08, -2.927, -12.878], [-3.043, -0.201, -12.683], [-1.464, 2.611, -12.57], [-6.186, 0.086, -12.632], [-2.724, 5.698, -12.519], [-5.312, 3.019, -12.475], [-1.601, 2.753, -10.66], [-3.177, -0.026, -10.727], [-1.602, 8.284, -10.622], [-6.366, 0.016, -10.692], [-4.798, -2.771, -10.699], [-3.154, 5.532, -10.651], [-4.81, 2.794, -10.645], [-3.212, 1.827, -10.106], [-1.572, 4.592, -10.042], [-6.375, -3.69, -10.033], [-6.394, 1.841, -10.02], [-4.774, -0.927, -10.092], [-1.595, -0.911, -10.022], [-4.771, 4.638, -10.062], [-1.587, 4.599, -8.088], [-3.196, 1.836, -8.126], [-6.375, -3.68, -8.078], [-4.782, -0.922, -8.118], [-6.38, 1.837, -8.072], [-1.599, -0.917, -8.071], [-4.78, 4.615, -8.098], [-1.604, 2.754, -7.468], [-4.779, 2.767, -7.474], [-6.37, -0.007, -7.457], [-3.197, 0.004, -7.466], [-6.379, -5.521, -7.448], [-3.184, 5.523, -7.457], [-4.78, -2.755, -7.46], [-4.782, -2.759, -5.505], [-6.374, -0.003, -5.503], [-3.192, 0.002, -5.508], [-4.781, 2.763, -5.513], [0.0, 0.0, -5.496], [-1.598, 2.759, -5.51], [-3.187, 5.522, -5.503], [-6.378, -3.68, -4.873], [-1.594, 4.6, -4.873], [-4.782, -0.92, -4.869], [-6.374, 1.841, -4.874], [-1.596, -0.92, -4.873], [-3.191, 1.842, -4.872], [-4.782, 4.602, -4.873], [-6.377, -3.682, -2.917], [-1.594, 4.602, -2.917], [-4.783, -0.92, -2.917], [-6.377, 1.841, -2.917], [-1.594, -0.92, -2.917], [-3.188, 1.841, -2.917], [-4.783, 4.602, -2.917], [-4.783, -2.761, -2.277], [-6.377, 0.0, -2.277], [-3.188, 0.0, -2.277], [-4.783, 2.761, -2.277], [0.0, 0.0, -2.277], [-1.594, 2.761, -2.277], [-3.188, 5.522, -2.277], [-4.783, -2.761, -0.32], [-6.377, 0.0, -0.32], [-3.188, 0.0, -0.32], [-4.783, 2.761, -0.32], [0.0, 0.0, -0.32], [-1.594, 2.761, -0.32], [-3.188, 5.522, -0.32], [-6.377, -3.682, 0.32], [-1.594, 4.602, 0.32], [-4.783, -0.92, 0.32], [-6.377, 1.841, 0.32], [-1.594, -0.92, 0.32], [-3.188, 1.841, 0.32], [-4.783, 4.602, 0.32], [-6.377, -3.682, 2.277], [-1.594, 4.602, 2.277], [-4.783, -0.92, 2.277], [-6.377, 1.841, 2.277], [-1.594, -0.92, 2.277], [-3.188, 1.841, 2.277], [-4.783, 4.602, 2.277], [-4.783, -2.761, 2.917], [-6.377, 0.0, 2.917], [-3.188, 0.0, 2.917], [-4.783, 2.761, 2.917], [0.0, 0.0, 2.917], [-1.594, 2.761, 2.917], [-3.188, 5.522, 2.917], [-4.788, -2.76, 4.876], [-6.378, -0.002, 4.877], [-3.195, 0.003, 4.876], [-4.784, 2.762, 4.876], [-0.004, 0.006, 4.877], [-1.599, 2.761, 4.877], [-3.196, 5.523, 4.877], [-6.381, -3.675, 5.511], [-1.599, 4.602, 5.5], [-4.783, -0.922, 5.511], [-6.381, 1.842, 5.497], [-1.601, -0.916, 5.498], [-3.192, 1.841, 5.511], [-4.794, 4.602, 5.505], [-1.606, -0.914, 7.454], [-6.386, 1.842, 7.451], [-1.603, 4.606, 7.459], [-4.807, 4.6, 7.466], [-4.78, -0.924, 7.476], [-6.386, -3.668, 7.477], [-3.193, 1.843, 7.477], [-4.797, 2.758, 8.095], [-1.605, 2.773, 8.106], [-0.008, 0.003, 8.077], [-3.19, 0.002, 8.111], [-6.378, 0.004, 8.075], [-3.208, 5.525, 8.063], [-4.793, -2.759, 8.129], [-0.011, 0.008, 10.019], [-6.37, 0.001, 10.026], [-3.225, 5.523, 10.008], [-4.803, 2.749, 10.048], [-3.178, 0.005, 10.087], [-1.608, 2.799, 10.092], [-3.204, 1.86, 10.731], [-4.8, -2.76, 10.122], [-6.406, 1.832, 10.738], [-1.613, 4.659, 10.65], [-1.565, -0.932, 10.715], [-6.408, -3.697, 10.734], [-4.787, 4.58, 10.735], [-4.79, -0.901, 10.741], [-1.696, 6.161, 12.838], [-0.707, 1.133, 13.142], [-5.039, -0.283, 13.203], [-4.226, 4.432, 13.192], [-6.144, 2.479, 13.16], [-5.008, -2.882, 13.484], [-2.497, -1.067, 13.218], [-1.176, 3.671, 13.662], [-3.255, 1.859, 13.344], [-6.913, 0.187, 15.238], [-3.287, -2.306, 15.471], [-4.911, 1.861, 15.385], [-7.564, 2.891, 15.364], [-5.832, -2.681, 15.991], [-2.968, 4.154, 15.644], [-2.394, 0.218, 15.481], [-4.711, -0.377, 16.87], [-1.838, 2.305, 17.082], [-5.556, 3.835, 16.948], [-2.706, 6.603, 16.911], [-6.501, -5.003, 17.936], [-3.321, -2.179, 18.26], [-7.29, -0.686, 17.638], [-4.159, 1.809, 18.187], [-5.944, -2.573, 18.845], [-2.425, 0.05, 19.154], [-6.671, 1.381, 19.037], [-3.164, 4.185, 18.825], [-1.606, 5.243, 20.592], [-5.688, 3.761, 19.738], [-1.725, 2.391, 20.362], [-4.984, -0.4, 20.077], [-6.548, -5.249, 20.663], [-2.616, -2.53, 20.873], [-7.524, -1.935, 22.669], [-4.209, 1.968, 20.892]]}}], "notes_on_the_results": {"notes": ["the search could add or remove atoms at the chemical potentials given, as if from a reservoir, and the interface energy includes what that gained; had the two crystals been their only source, with pure elements left over, the same cells would give 1.27 J/m², or less if those elements reacted in turn"]}, "run_times": ["structure search with the learned potential PET-MAD (178 atoms): 1,110 s on 16 vCPUs (AMD EPYC).", "r²SCAN relaxation in our DFT code (178 atoms): 188 s on 16 vCPUs (AMD EPYC).", "r²SCAN single point in our DFT code (178 atoms): 1,343 s on 16 vCPUs (AMD EPYC)."]}